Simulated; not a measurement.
{"formula": "Cs2KAuO2", "space_group": "P4_2/mnm", "property": "spin–orbit splittings at the band edges", "method": {"name": "r²SCAN with spin–orbit coupling", "program": "dft", "known_error": "In our tests on 11 semiconductors with no atom heavier than tellurium, r²SCAN's split-off energies were typically 5% under the measured ones (in Carrier and Wei, arXiv:cond-mat/0403409), while its gaps are usually too narrow, and its spin splittings have had only one test against measurement (Sakano et al., arXiv:1205.3005)."}, "notes": ["The bands, and so the gap, were made self-consistent with spin–orbit coupling, with no atom moved.", "The crystal has an inversion, which with time reversal keeps every level twofold, so no band's spins are split.", "Coordinates of k are in the reciprocal axes of the conventional cell.", "The remaining notes are on the crystal's structure and ground state.", "In our tests on compounds of Rh, Ir, Pd, Pt or Au with oxygen or a halogen, the gap in r²SCAN+rVV10 was typically 30 to 50% narrower than HSE06's, which may itself be too wide."], "values": {"r²SCAN_gap_without_the_coupling_eV": 1.86, "r²SCAN_gap_with_the_coupling_eV": 1.81, "valence_top_at": "Γ", "conduction_bottom_at": "near k = (0, 0, 0.38)", "valence_spin_splitting_meV": 0, "valence_spin_splitting_coefficient_α_eV_Å": 0, "conduction_spin_splitting_meV": 0, "conduction_spin_splitting_coefficient_α_eV_Å": 0}, "structure": {"cell": {"a": 6.37, "c": 7.76}, "sites": [["Cs", "4d", 0, 0.5, 0.25], ["K", "2a", 0, 0, 0], ["Au", "2b", 0, 0, 0.5], ["O", "4f", 0.2776, 0.2776, 0]], "relaxed_in": "r²SCAN+rVV10", "starting_structure": "a calculated one, made by putting other elements into a structure from the Materials Project or the Crystallography Open Database and relaxing it with the learned potential PET-OMat"}, "ground_state": {"method": "r²SCAN+rVV10", "program": "dft", "energy_above_hull_meV_per_atom": 39, "magnetic_order": "none"}, "notes_on_the_results": {"notes": ["Without the coupling, the valence edge at Γ has three levels within 199 meV. With it, the second pair of levels there lies 152 meV lower than the first, and the third 262 meV lower. The closest fit to one threefold level has a split-off energy of 133 meV. That doesn't count as a value, since without the coupling another level lies 384 meV lower, and the coupling here may be strong enough to mingle the two.", "Without the coupling, the conduction edge isn't a threefold level that lies clear of the other bands, so it gets no split-off energy."]}, "run_times": {"this_property": ["r²SCAN single point, 2 runs (12 atoms): 9 s (36 k-points) and 20 s (128 k-points) on 4 vCPUs (Intel Xeon).", "r²SCAN single point with band energies, 2 runs (12 atoms, 36 k-points): 10 s (bands at 9 k-points) and 19 s (bands at 43 k-points) on 4 vCPUs (Intel Xeon).", "r²SCAN+SOC single point with band energies (12 atoms, 36 k-points, with a search for the band edges over many further k-points): 9 s on 16 vCPUs (Intel Xeon).", "Together these used 6.3 vCPU-minutes."]}}